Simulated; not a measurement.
{"formula": "Ca4LaO(BO3)3", "space_group": "Cm", "property": "surface energy and band edges", "of": {"face": "(1 3 0)", "terminations": ["O (out of CaO), with CaLa at 0.78 Å beneath it as cut", "Ca (out of CaO), with O at 0.17 Å beneath it as cut"]}, "method": {"name": "r²SCAN on a slab", "program": "dft"}, "notes": ["The cut shares one plane's atoms unevenly between the two sides, and a face that ends in a whole plane can have very different values.", "The cut breaks 17.2 Ca–O (2.30 to 2.95 Å) and 1.9 La–O (2.53 Å) bonds per nm², for the two new faces together.", "The slab's two sides differ, so its energy and stress are their means, and any pair of numbers is in the order of the terminations.", "The slab is bare and stoichiometric. A learned potential (PET-OMat) chose its cut.", "The remaining notes are on the crystal's structure and ground state.", "The gap in r²SCAN is typically 20 to 30% too narrow, by our tests."], "caution": "Some of these results are doubtful; see the notes after them.", "values": {"mean_surface_energy_J_per_m2": null, "ionisation_energy_eV": null, "electron_affinity_eV": null}, "structure": {"cell": {"a": 8.147, "b": 16.047, "c": 3.628, "beta": 101.4}, "sites": [["Ca", "4b", 0, 0.1144, 0], ["Ca", "4b", 0.1287, 0.3186, 0.3381], ["La", "2a", 0.3532, 0, 0.6652], ["B", "2a", 0.7412, 0, 0.3764], ["B", "4b", 0.3128, 0.1958, 0.7578], ["O", "2a", 0.1734, 0, 0.0818], ["O", "2a", 0.5683, 0, 0.279], ["O", "4b", 0.1601, 0.1687, 0.5588], ["O", "4b", 0.322, 0.2707, 0.9453], ["O", "4b", 0.326, 0.4252, 0.4247], ["O", "4b", 0.4554, 0.1485, 0.7631]], "relaxed_in": "r²SCAN", "starting_structure": "a measured one from the Crystallography Open Database", "slab": {"atoms": 90, "thickness_A": 22.2, "surface_cell": {"a": 3.63, "b": 14.47, "gamma": 85.2}}}, "ground_state": {"method": "r²SCAN", "program": "dft", "energy_above_hull_meV_per_atom": 1, "magnetic_order": "none"}, "notes_on_the_results": {"notes": ["As cut, the slab has an electric field inside, from a polar cut or from charge that passes between its sides, and it wasn't relaxed. Another termination of this face needn't have one. Such a field tilts a slab's levels, and makes its energy depend on its thickness. So its figures are unreliable, and none is given as a value."], "on_the_method": {"known_error": "None applies, since it gives no value."}}, "run_times": {"this_property": ["The learned potential PET-OMat, first guess at the structure, which DFT may not use (18 atoms): 9 s on 4 vCPUs (Intel Xeon).", "The learned potential PET-OMat, screening and relaxations of candidate slabs, 5 runs (at most 128 atoms): from 93 s (1 face) to 11 min (13 faces) on 16 vCPUs (AMD EPYC), summing to 26 min.", "r²SCAN single point, 17 runs: from 40 s (18 atoms, 931 k-points) to 6.5 min (108 atoms, 42 k-points, cell with vacuum) on 16 vCPUs (AMD EPYC), summing to 47 min.", "r²SCAN single point, 5 runs (18 atoms): from 16 s (63 k-points) to 28 s (81 k-points) on 4 vCPUs (AMD EPYC), summing to 1.8 min.", "r²SCAN single point with band energies, 2 runs (18 atoms, bands at 1 k-point): 13 s (24 k-points) and 15 s (45 k-points) on 4 vCPUs (AMD EPYC).", "HSE06 single point (18 atoms, 24 k-points): 18 s on 16 vCPUs (AMD EPYC).", "Together these used 20 vCPU-hours.", "These runs were for 7 cuts of its faces together."]}}